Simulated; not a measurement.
{"material": "amorphous Hf₄₀Ta₃₅Si₂₅ oxide", "nominal_atomic_percent": {"Hf": 12.6, "O": 68.5, "Si": 7.87, "Ta": 11.02}, "how_its_cells_were_made": "The learned potential PET-MAD-S 1.6 cooled 6 melts of about 100 atoms (starting temperature 4200 to 4500 K) at 93 to 99 K/ps, with its pressure corrected to DFT's, to 45% of their starting temperature, and then to 300 K in a few ps. VASP, in r²SCAN+rVV10 without spin, then relaxed each glass's atoms and volume at 0 K. Springs kept the hot anions from pairing. So fast a quench leaves more disorder than a real glass has, and the composition may really crystallise or unmix.", "cell": "Number 3 of 6. One cell's values scatter about the glass's.", "atoms_in_the_cell": {"Hf": 13, "O": 67, "Si": 8, "Ta": 10}, "structure": {"method": "A learned potential's quench, last relaxed in r²SCAN+rVV10 by our DFT code.", "cubic_cell_side_angstrom": 10.633, "positions_angstrom": {"Hf": [[7.79, 2.87, 0.81], [6.81, 0.68, 8.95], [9.61, 0.33, 10.26], [6.54, 4.03, 3.46], [5.68, 7.63, 7.55], [1.09, 6.72, 8.7], [8.49, 1.27, 3.44], [9.37, 7.84, 0.18], [0.31, 3.34, 4.6], [6.23, 8.57, 0.64], [9.24, 6.38, 4.44], [4.08, 4.93, 1.31], [9.87, 1.33, 6.98]], "O": [[9.59, 4.62, 5.56], [6.29, 4.48, 1.19], [2.65, 5.47, 10.48], [2.51, 5.32, 2.46], [2.7, 5.4, 7.9], [2.78, 1.0, 7.41], [7.29, 8.75, 7.34], [7.44, 5.75, 3.99], [1.2, 7.58, 6.87], [8.37, 3.44, 2.78], [4.79, 5.33, 4.35], [0.59, 2.64, 7.82], [8.32, 1.8, 9.76], [10.44, 9.44, 0.82], [6.58, 1.97, 2.52], [8.9, 1.22, 1.41], [0.01, 5.22, 3.38], [8.52, 8.31, 4.79], [4.15, 8.87, 7.67], [5.59, 9.87, 9.66], [6.01, 1.68, 7.5], [0.33, 0.3, 8.72], [9.91, 8.06, 8.78], [3.86, 8.62, 3.3], [4.94, 6.62, 1.91], [5.62, 7.29, 9.6], [9.86, 7.37, 2.26], [6.05, 1.75, 0.1], [0.28, 2.38, 2.81], [3.15, 7.01, 5.15], [7.58, 6.9, 0.5], [9.32, 2.03, 5.08], [8.65, 3.02, 7.44], [7.23, 10.53, 4.29], [1.81, 7.7, 1.8], [2.7, 1.98, 3.98], [4.61, 0.97, 5.42], [8.58, 0.03, 8.14], [0.23, 6.55, 10.62], [1.88, 4.42, 5.36], [4.27, 3.38, 6.35], [9.85, 10.36, 3.39], [6.57, 8.16, 2.94], [6.48, 2.91, 5.09], [0.98, 1.61, 5.63], [0.58, 1.73, 0.1], [2.87, 0.29, 9.87], [2.34, 9.56, 5.4], [8.18, 4.38, 10.11], [2.49, 2.83, 1.44], [10.07, 10.0, 6.24], [0.67, 7.89, 4.33], [9.16, 6.77, 6.51], [2.22, 8.14, 9.51], [6.34, 10.22, 1.64], [4.02, 8.88, 0.76], [2.92, 3.12, 9.3], [0.35, 4.21, 0.94], [1.93, 10.04, 2.43], [8.05, 9.41, 10.46], [4.88, 4.72, 9.75], [4.96, 5.98, 6.89], [4.53, 3.46, 2.69], [4.17, 0.95, 2.0], [7.31, 5.78, 8.2], [10.43, 5.17, 8.37], [5.89, 8.2, 5.23]], "Si": [[3.31, 4.66, 9.22], [5.42, 2.21, 6.09], [1.85, 8.0, 5.47], [0.85, 2.73, 1.36], [3.45, 2.24, 2.62], [5.71, 1.01, 1.53], [2.96, 8.84, 1.99], [7.11, 8.95, 4.31]], "Ta": [[4.97, 7.19, 3.81], [2.69, 0.75, 5.56], [0.28, 9.07, 2.72], [6.71, 5.53, 10.05], [1.73, 1.66, 8.9], [3.63, 9.34, 9.45], [3.55, 5.07, 5.93], [0.86, 5.86, 1.78], [8.93, 4.83, 7.42], [9.13, 8.67, 7.07]]}}, "density": {"method": "The volume that VASP's r²SCAN+rVV10 gave after the learned potential's quench.", "known_error": "It was 4% from the measured density (root mean square) in 45 oxide glasses and dense films.", "g_per_cm3": 7.5}, "thermal_conductivity": {"method": "Calculated by the harmonic theory of Allen and Feldman, in r²SCAN+rVV10 without spin, by our plane-wave PAW DFT code. That relaxed the cell's atoms again at its volume, to 0.003 eV/Å, and found its force constants by perturbation theory, at 500 eV and Γ. They were interpolated to 4×4×4 wavevectors, with the long-ranged forces of the Born charges. A mode's diffusivity sums its couplings to the others by the heat flux, and we gave that sum's delta function a Gaussian's standard deviation of 1.3 meV, which is four spacings of the lower half of the modes. The modes have Bose–Einstein statistics, and the structure is frozen at every temperature. Anharmonicity, the long free paths of sound waves, any electrons' heat and a film's interfaces are left out.", "known_error": "It usually reads low, and it failed its check on films. For about 55 bulk oxide glasses at room temperature, it gave a median 0.8 of the measured value, and 0.65 to 1.1 for eight in ten. About a quarter of those were measured as diffusivities, which we multiplied by our own heat capacities. For 19 oxide and nitride films the median was 0.8 too, but that range was 0.5 to 1.6, and it predicted the changes between one laboratory's films no better than assuming none. In–Zn and In–Ga–Zn oxides read 0.45 to 0.75, and no oxide of Hf or Zr could be checked. Other temperatures are nearly unchecked, and the cold values can be much lower still, as Si₃N₄'s was at 100 K.", "at_300_k_w_per_m_k": 0.737, "along_x_y_and_z_at_300_k_w_per_m_k": [0.765, 0.749, 0.697], "by_temperature_w_per_m_k": {"100 K": 0.371, "150 K": 0.503, "200 K": 0.603, "250 K": 0.679, "300 K": 0.737, "400 K": 0.815, "500 K": 0.861, "600 K": 0.891}}, "dielectric_response": {"method": "Perturbation theory in r²SCAN+rVV10 by our DFT code, on a shifted 2×2×2 mesh, with the ions' part from the harmonic modes at Γ. One soft mode can dominate that part in a cell.", "known_error": "These weren't themselves checked against measurements. In 356 oxide cells both constants were a median 2% above those of a method in VASP, whose static constant erred by about 25% against measured oxides. That one was 1.6 to 1.8 times too high for five of nine films with much La or Zr, and only 0.4 to 0.6 of the four highest measured constants, those of Nb₂O₅, SrTa₂O₆, LaLuO₃ and a bismuth borate.", "electronic_dielectric_constant": 3.98, "static_dielectric_constant": 15.3, "mean_born_charges_e": {"Hf": 5.04, "O": -2.27, "Si": 3.74, "Ta": 5.69}}, "run_times": ["r²SCAN+rVV10 relaxation, perturbation theory with a field and Allen–Feldman sums in our DFT code (98 atoms): 583 s on 16 vCPUs (AMD EPYC)."]}